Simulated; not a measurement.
{"formula": "V2Pt9Al", "space_group": "P4/mmm", "property": "relaxed structure and formation energy", "method": {"name": "r²SCAN", "program": "our DFT code", "known_error": "On magnetic metals in our tests, it missed measured formation enthalpies by 0.08 eV per atom and volumes by 2% on average. Its competing phases and elements may have used any of our builds. Put on one zero, their energies agreed within 0.13 meV per atom in nine of ten, but about one magnetic run in fifty ended in another state."}, "notes": ["A learned potential took the relaxation's first steps, and DFT finished it. No distortion of lower symmetry was looked for, except any that an order of spins or orbitals brings, so the crystal may be unstable against one.", "The values with spin–orbit coupling rest on a further run, with no atom moved and the spins started along c. All the others leave it out. In our tests on six compounds, our DFT code and VASP differed by 0.01 eV per atom on average in the coupling's effect on the formation energy.", "The hull is built from a list of measured and predicted phases of these elements, in the same method. Most of those were relaxed by a learned potential and then loosely by DFT, which in a few left the potential's cell as it was.", "In our tests the cohesive energies of 22 transition metals missed by 0.4 eV per atom on average, and a compound carries its elements' errors in proportion.", "The states at the Fermi level are averaged over about 0.1 eV.", "A label such as Pt1 counts that element's sites, in the structure's order.", "The formation energy is relative to bcc V, fcc Pt and fcc Al.", "Our list of phases has no other structure of this formula, so none was compared.", "r²SCAN can give a metal moments that are too large, or that the real one lacks, and can choose the wrong order."], "structure": {"cell": {"a": 3.886, "c": 11.737}, "sites": [["V", "2g", 0, 0, 0.3303], ["Pt", "1c", 0.5, 0.5, 0], ["Pt", "2e", 0, 0.5, 0.5], ["Pt", "2h", 0.5, 0.5, 0.3337], ["Pt", "4i", 0, 0.5, 0.1683], ["Al", "1a", 0, 0, 0]], "relaxed_in": "r²SCAN", "before_relaxation": {"source": "a calculated one from the Alexandria database", "space_group": "P4/mmm", "cell": {"a": 3.918, "c": 11.768}, "sites": [["V", "2g", 0, 0, 0.3308], ["Pt", "1c", 0.5, 0.5, 0], ["Pt", "2e", 0, 0.5, 0.5], ["Pt", "2h", 0.5, 0.5, 0.3345], ["Pt", "4i", 0, 0.5, 0.1695], ["Al", "1a", 0, 0, 0]]}}, "values": {"formation_energy_eV_per_atom": -0.599, "energy_above_hull_meV_per_atom": 3, "cohesive_energy_eV_per_atom": 5.94, "band_gap_eV": 0.0, "states_at_fermi_level_per_eV_per_atom": 0.61, "unenhanced_sommerfeld_coefficient_mJ_per_K2_per_mol_of_atoms": 1.43, "density_g_per_cm3": 17.65, "volume_Å3_per_atom": 14.77, "magnetic_order": "antiferromagnetic", "kind_of_order_is_decided_in_this_method": true, "net_moment_μB_per_formula_unit": 0.0, "formation_energy_with_spin_orbit_eV_per_atom": -0.579, "band_gap_with_spin_orbit_eV": 0.0, "states_at_fermi_level_with_spin_orbit_per_eV_per_atom": 0.61, "dimensions_of_bonding": 3, "is_polar": false, "nearest_neighbours_Å": {"V–Pt": 2.72, "Pt–Al": 2.75, "Pt–Pt": 2.75}, "neighbours": {"V": "12 Pt (4 at 2.72, 4 at 2.75 and 4 at 2.78 Å) [cuboctahedron]", "Pt1": "4 Al at 2.75 Å and 8 Pt at 2.77 Å [cuboctahedron]", "Pt2": "8 Pt at 2.75 Å and 4 V at 2.78 Å [cuboctahedron]", "Pt3": "8 Pt at 2.75 Å and 4 V at 2.75 Å [cuboctahedron]", "Pt4": "2 V at 2.72 Å, 8 Pt (6 at 2.75 and 2 at 2.77 Å) and 2 Al at 2.77 Å [cuboctahedron]", "Al": "12 Pt (4 at 2.75 and 8 at 2.77 Å) [cuboctahedron]"}, "shortest_distances_of_other_pairs_Å": {"V–Al": 3.88, "V–V": 3.89, "Al–Al": 3.89}, "lowest_mixture_of_other_formulas": [{"formula": "VPt6Al", "space_group": "P4/mmm", "share_of_atoms": 0.667, "formation_energy_eV_per_atom": -0.64, "structure_is_from": "Alexandria"}, {"formula": "VPt3", "space_group": "Pm-3m", "share_of_atoms": 0.333, "formation_energy_eV_per_atom": -0.524, "structure_is_from": "the Materials Project"}], "energy_above_that_mixture_meV_per_atom": 3}, "notes_on_the_results": {"notes": ["The relaxed crystal is itself among the listed phases, one from Alexandria."]}, "run_times": {"relaxation_and_ground_state": ["The learned potential PET-OMat, first guess at the structure, which DFT may not use (12 atoms): 10 s on 4 vCPUs (AMD EPYC).", "Our DFT code, r²SCAN single point, 7 runs (12 atoms): from 9 s (243 k-points, light settings) to 22 s (200 k-points, spin-polarised, light settings) on 4 vCPUs (AMD EPYC), summing to 1.9 min.", "Our DFT code, r²SCAN single point, 12 runs (spin-polarised): from 9 s (24 atoms, 100 k-points, light settings) to 36 s (24 atoms, 324 k-points) on 16 vCPUs, summing to 3.6 min.", "Our DFT code, r²SCAN relaxation, 2 runs (spin-polarised): 33 s (24 atoms, 100 k-points, 4 steps) and 37 s (12 atoms, 200 k-points, 7 steps) on 16 vCPUs (AMD EPYC).", "Our DFT code, r²SCAN relaxation (24 atoms, 100 k-points, spin-polarised, 4 steps): 17 min on 16 vCPUs (AMD EPYC).", "Our DFT code, r²SCAN single point, 2 runs (24 atoms, 324 k-points, spin-polarised): 6.4 to 7.5 min each on 32 vCPUs (AMD EPYC).", "Our DFT code, r²SCAN single point with band energies (24 atoms, 324 k-points, bands at 77 k-points, spin-polarised): 42 s on 16 vCPUs (AMD EPYC).", "Our DFT code, r²SCAN single point with density of states (24 atoms, 98 k-points, 784-point k-mesh for the density of states, spin-polarised): 45 s on 16 vCPUs (AMD EPYC).", "Our DFT code, r²SCAN+SOC single point with density of states (24 atoms, 98 k-points, 784-point k-mesh for the density of states): 2.4 min on 16 vCPUs (AMD EPYC).", "Together these used 14 vCPU-hours."]}}